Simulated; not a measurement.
{"film": "amorphous In–Ga–Zn oxide (In:Ga:Zn = 1:3:2)", "defect": "one added H", "method": "Plane-wave PAW DFT in VASP 6.6.1, with the potentials In_d, Ga_d_GW, Zn, O and H, at 450 eV, in a periodic amorphous cell of about 72 metal atoms, made self-consistent at the one k-point (¼, ¼, ¼). Each run begins with a rough one in PBEsol, which in a charged cell gives a BRMIX warning, as it starts from neutral atoms. Every run is a single point at a structure that r²SCAN relaxed in our DFT code, in a cell that a learned potential had quenched. A defect's structure is a minimum from a search about one site. It needn't be the lowest there, nor its charge the stable one. The cell has one defect for about 100 O, and a uniform background cancels any charge. Its O are matched to the perfect film's by the least movement, which also names any vacant site, and a distance from the defect is from the nearest of that site and its H. r²SCAN and LAK are meta-GGAs, and HSE06 is a screened hybrid. A shift is a core electron's binding energy, as XPS sees it, less its element's mean in the perfect cell. An initial-state shift has no hole, and is that of the depth of r²SCAN's 1s level, for the metals too. A shift with the hole comes from the cost in total energy of taking an electron from one atom's O 1s, In 3d, Ga 2p or Zn 2p shell and out of the cell, while the valence electrons relax, without spin, and the atoms and the other core electrons are held. That cost less the 1s level's depth is set against its mean over eight O, or two atoms of that metal, drawn at random from the perfect cell, and the difference is added to the initial-state shift. A defect's cell is aligned with the perfect one on the levels of the half of the atoms that lie furthest from the defect. The atoms described are any hydroxyl's O, the nearest metal to any H on metal and, where electrons are trapped, the nearby metal or pair of metals whose spheres gain most s electrons in r²SCAN. Beside an H, those must also match the metals that hold the electrons in our DFT code. If that leaves no O or no metal, the most changed one is added, which is that within 4 Å whose 1s level the defect moves most, up or down. In, Ga and Zn count as bonded to O within 2.65, 2.35 and 2.5 Å, and to H within 2.45, 2.2 and 2.25, and H to O within 1.3.", "film's_making": "The film is modelled by 8 cubic, periodic and stoichiometric cells of 168 atoms, with no surface and no hydrogen of their own. A learned potential cooled each from a melt, at 10 K/ps from 1,900 to 700 K, at no pressure. r²SCAN relaxed the cells to zero pressure, though a cube keeps a shear stress of about 1 GPa, and aged them: it put a vacancy (neutral, and +2) or a proton at each O, or a hydride beside each metal atom, relaxed, undid that and relaxed again, and kept any form that was over 0.04 eV lower with no O–O or metal–metal bond. A wider search can still find lower ones. A sputtered or ALD film isn't made so, and its structure may differ.", "known_errors": "An initial-state shift can have the wrong sign beside a defect: in our first 450 or so defects, r²SCAN's hole added 0.4 to 1.0 eV at a hydroxyl, and took 0.3 to 1.0 eV from a metal with trapped electrons, 0.2 ± 0.1 from a hydride's metal and 0.1 ± 0.2 from an O beside a vacancy. Beside a charged defect that was alone, with no free carriers, the shifts would be roughly 0.2 eV higher for each positive charge and lower for each negative one, which can be 100% of them, and that isn't added. The few drawn atoms leave the zero of the shifts with a hole unsure by about 0.04 eV, or 8% of a shift of 0.5 eV. In five defects' cells, a cutoff of 600 eV or four k-points moved r²SCAN's shifts by at most 0.01 eV, or 2% of their mean size. Between gases, such shifts were within about 5% of those of PySCF with all electrons, though each metal had only two or three gases. No larger cell was tried, and no second code has repeated a film.", "lab_check": "Against hydroxyls' measured O 1s shifts in eight crystalline hydroxides and oxyhydroxides, r²SCAN's were 14% (0.16 eV) off on average, mostly too small, which passes our bar of 25%. LAK's and HSE06's were 12% off. In amorphous InGaZnO₄, ZnGa₂O₄ and ZnAl₂O₄, seven separations of O 1s from a metal's line, less the same in that metal's own oxide, were 92% (0.23 eV) off in r²SCAN, which misses that bar, though the sources themselves scatter by 0.1 to 0.3 eV. The shifts of metal–metal bonds in GaSe and InSe had the right sign and were 33% too small, but are too few for a test. No shift at a vacancy or a hydride was checked.", "series": "XPS shifts: added H atoms in amorphous In–Ga–Zn oxide (In:Ga:Zn = 1:3:2)", "cell": {"name": "cell 3, site 72", "atoms_with_no_defect": "In12 Ga36 Zn24 O96", "side_Å": 12.78, "film's_density_g/cm³": 5.48}, "charge": "−1", "hydrogen_is": "a hydroxyl", "atoms_within_4_Å_of_the_defect_or_described_below,_by_their_numbers_in_this_cell,_xyz_in_Å": "H 168: 0.00 0.00 0.00; O 144: 0.67 0.53 0.49; O 161: -1.23 -0.25 -1.21; Zn 70: -0.03 2.38 0.58; In 8: 0.25 0.64 -2.56; In 3: 2.48 -0.42 1.18; Ga 24: -2.08 -1.78 -0.53; O 121: -1.18 -2.39 0.99; O 159: -2.11 2.03 0.71; Ga 22: -2.72 1.06 -0.88; Zn 64: -0.41 -1.76 2.59; O 72: 2.94 -1.49 -0.60; O 81: 0.18 -3.14 -1.25; O 74: 1.37 -1.09 2.94; Ga 45: 0.69 0.81 3.31; O 165: 0.07 2.47 2.53; O 112: -1.07 -0.02 3.41; O 117: -3.56 -0.57 -0.43; Zn 63: -2.36 1.14 2.52; Ga 15: 2.02 -3.02 -0.93; O 75: 2.70 0.56 -2.55; O 104: -0.20 3.66 -0.93; O 80: 2.43 1.24 2.72; O 125: -2.31 2.12 -2.37; O 99: 3.70 1.29 0.50; O 110: 0.14 -1.35 -3.71", "about_this_form": ["A wider search in r²SCAN has since found a lower form at this site and charge.", "In r²SCAN this form's highest filled level lies over the conduction edge or within 0.3 eV of it, so in a larger cell the band may take its electrons.", "Its H is bonded as at charge +1, and metals nearby trap the two further electrons. Except in Ga-rich films with no In, such forms nearly always lie over their site's form at +1 in HSE06, even with the Fermi level at the conduction edge."], "atoms": [{"line": "O 1s of atom 144", "is": "a hydroxyl's O", "neighbours_(and_how_many_O_each_metal_has)": "Zn at 1.98 Å (5 O), In at 2.15 Å (6 O); H at 0.982 Å", "from_the_defect_Å": 0.98, "in_the_perfect_film": "Zn at 1.93 Å (5 O), In at 2.10 Å (6 O), In at 2.12 Å (6 O)", "moved_from_there_Å": 0.4, "initial-state_shift_in_r²SCAN_eV": 0.14, "of_which_the_change_from_the_perfect_film_eV": 0.8, "shift_with_the_hole_eV": {"r²SCAN": 0.63, "LAK": 0.76, "HSE06": 0.59}}, {"line": "In 3d of atom 8", "is": "a metal with a share of the trapped electrons", "neighbours": "O at 2.20, 2.30 and 2.45 Å; nearest metal Ga at 3.03 Å", "from_the_defect_Å": 2.65, "in_the_perfect_film": "O at 2.10, 2.17, 2.18, 2.23, 2.30 and 2.34 Å; nearest metal Ga at 3.06 Å", "moved_from_there_Å": 1.45, "s_electrons_gained_in_r²SCAN": 0.38, "initial-state_shift_in_r²SCAN_eV": 0.09, "of_which_the_change_from_the_perfect_film_eV": 0.08, "shift_with_the_hole_eV": {"r²SCAN": -0.66, "LAK": -0.64, "HSE06": -0.71}}], "other_atoms_within_4_Å": {"columns": "the atom (and its neighbours), its distance from the defect in Å, its initial-state shift in r²SCAN, and the change in that from the perfect film, in eV", "rows": ["O 161 (InGa2) 1.74 -0.23 -0.06", "Zn 70 (5 O) 2.45 -0.11 0.30", "In 3 (6 O) 2.78 -0.18 -0.03", "Ga 24 (4 O) 2.79 0.39 -0.03", "O 121 (Ga2Zn) 2.85 0.05 -0.31", "O 159 (Ga2Zn2) 3.01 0.26 0.13", "Ga 22 (5 O) 3.05 -0.19 0.01", "Zn 64 (4 O) 3.16 -0.04 -0.04", "O 72 (In2Ga, was In3Ga) 3.34 -0.32 -0.36", "O 81 (Ga3, was InGa2) 3.38 -0.23 -0.23", "O 74 (InGaZn2) 3.42 0.09 -0.05", "Ga 45 (5 O) 3.48 -0.07 0.00", "O 165 (Ga2Zn) 3.53 -0.39 -0.06", "O 112 (InGaZn2) 3.57 0.14 0.06", "O 117 (Ga3) 3.63 -0.04 0.03", "Zn 63 (4 O) 3.63 -0.03 0.07", "Ga 15 (4 O) 3.75 -0.43 -0.18", "O 75 (In2GaZn) 3.76 -0.18 -0.40", "O 104 (Ga2Zn) 3.78 0.21 0.08", "O 80 (InGa2) 3.85 -0.79 -0.06", "O 125 (InGa2) 3.93 -0.19 0.14", "O 99 (InGa2Zn) 3.95 0.03 -0.04", "O 110 (In2Ga2, was In2Ga) 3.95 0.14 0.17"]}, "initial-state_shifts_in_r²SCAN_of_the_cell's_95_O_other_than_a_hydroxyl's": {"mean_change_from_the_perfect_film_of_the_15_within_4_Å_eV": -0.06, "greatest_eV": {"here": 0.85, "at_the_same_sites_in_the_perfect_film": 0.83}, "number_over_+0.8_eV": {"here": 1, "at_the_same_sites_in_the_perfect_film": 1}}, "rough_addition_to_the_shifts_beside_the_defect_if_it_were_alone,_with_no_background_or_free_carriers,_as_a_point_charge_in_the_film's_calculated_static_permittivity_eV": -0.23, "mean_seconds_for_one_hole_on_16_vCPUs,_with_the_last_two_starting_from_r²SCAN's_orbitals": {"the start in PBEsol": 223, "r²SCAN": 404, "LAK": 526, "HSE06": 2915}, "run_times": ["r²SCAN ground state, with core levels and field gradients, in VASP, 2 runs (168 to 169 atoms): 577 to 757 s each on 16 vCPUs (AMD EPYC, Intel Xeon).", "single points with a core hole in r²SCAN, then LAK, then HSE06, in VASP, 2 runs (169 atoms): 3,530 to 4,612 s each on 16 vCPUs (AMD EPYC).", "LAK ground state, with core levels and field gradients, in VASP (169 atoms): 663 s on 16 vCPUs (Intel Xeon).", "HSE06 ground state, with core levels and field gradients, in VASP (169 atoms): 4,976 s on 16 vCPUs (AMD EPYC)."]}